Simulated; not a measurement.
{"formula": "ZrPt2Cu", "space_group": "P4/mmm", "property": "plasma frequency and Fermi velocity", "method": {"name": "r²SCAN", "program": "The DFT code and BoltzTraP2 26.3.1", "known_error": "In our tests on 28 metals, its plasma frequencies missed the measured ones by 13% in the median and were mostly too high, most of all in the magnets Fe and FeSn, at 1.7 and 2.6 times the measured."}, "notes": ["BoltzTraP2 interpolated the bands from 288 irreducible k-points. The sums over the Fermi surface are at 300 K, without spin–orbit coupling. The plasma frequency is Drude's, unscreened. All electrons are taken to have one mean free path λ, which isn't calculated. Correlations that make electrons heavier are left out."], "structure": {"cell": {"a": 3.389, "c": 5.589}, "sites": [["Zr", "1a", 0, 0, 0], ["Pt", "2h", 0.5, 0.5, 0.2629], ["Cu", "1b", 0, 0, 0.5]], "relaxed_in": "r²SCAN", "starting_structure": "a calculated one from the Alexandria database"}, "values": {"plasma_frequency_eV": 4.99, "rms_fermi_velocity_1e5_m_per_s": 7.78, "resistivity_times_mean_free_path_1e-16_ohm_m2": 15.9, "lowest_plasma_frequency_eV": 3.82, "highest_plasma_frequency_eV": 5.48, "resistivity_times_mean_free_path_along_best_axis_1e-16_ohm_m2": 12.7, "resistivity_times_mean_free_path_along_worst_axis_1e-16_ohm_m2": 31.0}, "ground_state": {"method": "r²SCAN", "program": "dft", "energy_above_hull_meV_per_atom": 58, "magnetic_order": "none"}, "notes_on_the_results": {"notes": ["The plasma frequency is 5.48 eV in the ab plane and 3.82 along c, with a root mean square of 4.99. On their own k-mesh, these sums have 0.25 states per eV and atom at the Fermi level.", "The resistivity times λ is 12.7 × 10⁻¹⁶ Ω m² in the ab plane and 31.0 along c, with a harmonic mean of 15.9.", "The remaining notes are on the crystal's structure and ground state.", "The crystal lies 58 meV per atom above another structure of this formula, one from Alexandria in space group Pmmn."]}, "run_times": {"this_property": ["r²SCAN single point with band energies, 3 runs (4 atoms, 640 k-points): from 9 s (bands at 320 k-points) to 13 s (bands at 288 k-points) on 4 vCPUs, summing to 33 s.", "BoltzTraP2, band interpolation and Boltzmann transport, 2 runs (4 atoms, 3 bands): 5 s (288 irreducible k-points) and 6 s (126 irreducible k-points) on 4 vCPUs (AMD EPYC).", "Together these used 2.9 vCPU-minutes."]}}